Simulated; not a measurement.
{"formula": "Zr2Ni21B6", "space_group": "Fm-3m", "property": "phonon-limited electrical resistivity", "method": {"name": "Harmonic phonons and their coupling to the electrons by linear response in r²SCAN, without spin–orbit coupling, and then the Boltzmann equation, whose result our own script scales to the converged plasma energy", "program": "dft", "known_error": "In our tests it gave 0.35 to 1.6 times the measured resistivities of 37 compounds, and typically 0.85 times."}, "notes": ["The mesh of phonons stands for a supercell 15 Å wide. The electrons' smearing of 0.4 eV, with which the phonons were calculated, can hide a weak charge-density wave. For the sums over the Fermi surface, the phonons and their coupling were interpolated onto a much denser mesh.", "The wire is a square one along an edge of the cubic cell, whose walls scatter every electron diffusely. Wires in other directions may differ: in our two tests on cubic metals, they gave up to 7% more in NiAl, and about twice as much in ReO₃.", "The mean free path isn't scaled to the converged plasma energy, and its convergence with the mesh for the Fermi surface wasn't checked. With an eighth of the points on the mesh for the Fermi surface, the resistivity comes out within 1%, and the wire's differs by under 1%. The full mesh's density of states is within 3% of the converged one. The phonons' own mesh wasn't refined.", "In our tests on 20 superconductors, λ in r²SCAN was typically 1.5 times the value inferred from experiment."], "values": {"resistivity_300K_microohm_cm": 27, "resistivity_rise_300K_percent_per_K": 0.4, "resistivity_77K_microohm_cm": 3.1, "resistivity_of_8nm_wire_along_best_of_three_axes_300K_microohm_cm": 41, "current_weighted_mean_free_path_300K_nm": 5.9, "drude_lifetime_300K_fs": 18, "electronic_thermal_conductivity_by_wiedemann_franz_300K_W_per_m_K": 27, "plasma_energy_eV": 3.1, "root_mean_square_fermi_speed_1e6_m_per_s": 0.23, "states_of_both_spins_at_fermi_level_per_eV_per_atom": 0.7, "electron_phonon_coupling_lambda": 0.25, "transport_electron_phonon_coupling": 0.25, "phonon_energy_below_which_half_of_the_transport_coupling_lies_meV": 22, "phonon_energy_below_which_half_of_the_resistivity_at_77K_lies_meV": 19}, "structure": {"cell": {"a": 10.497}, "sites": [["Zr", "8c", 0.25, 0.25, 0.25], ["Ni", "4a", 0, 0, 0], ["Ni", "32f", 0.386, 0.386, 0.386], ["Ni", "48h", 0, 0.1695, 0.1695], ["B", "24e", 0.2686, 0, 0]], "relaxed_in": "r²SCAN", "starting_structure": "a measured one from the Crystallography Open Database"}, "ground_state": {"method": "r²SCAN", "program": "dft", "energy_above_hull_meV_per_atom": 0, "magnetic_order": "none"}, "notes_on_the_results": {"notes": ["In μΩ cm, the resistivity is 1207 times the transport coupling, λ_tr, over the square of the plasma energy in eV, times 0.89 for how fully 300 K excites the phonons, and times 1.01 for the rest: the current favours the states that scatter least, and the bands change within kT of the Fermi level. The rise with temperature and the value at 77 K are by Ziman's formula, which at 77 K lay 10 to 80% above the full Boltzmann equation in our tests."]}, "run_times": {"this_property": ["r²SCAN single point (29 atoms, 3×3×3 k-mesh): 9 s on 4 vCPUs (AMD EPYC).", "r²SCAN single point (29 atoms, 7×7×7 k-mesh): 15 s on 16 vCPUs (AMD EPYC).", "r²SCAN relaxation (29 atoms, 5×5×5 k-mesh, 2 steps): 8 s on 16 vCPUs (AMD EPYC).", "r²SCAN DFPT electron–phonon coupling with its ground state, Boltzmann resistivity and Eliashberg equations (29 atoms, 4×4×4 k-mesh, 2×2×2 q-mesh, 12×12×12 fine k- and q-mesh): 36 min on 60 vCPUs (Intel Xeon).", "Together these used 36 vCPU-hours."]}}